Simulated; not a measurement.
{"formula": "Tl2GaVCl6", "space_group": "P-1", "property": "relaxed structure and formation energy", "method": {"name": "r²SCAN+U+rVV10 (U = 1 eV on V)", "program": "our DFT code", "known_error": "On oxides and halides with a U in our tests, it missed measured formation enthalpies by 0.03 eV per atom and volumes by 2% on average. Its competing phases and elements may have used any of our builds. Put on one zero, their energies agreed within 0.13 meV per atom in nine of ten, but about one magnetic run in fifty ended in another state."}, "notes": ["A learned potential took the relaxation's first steps, and DFT finished it. No distortion of lower symmetry was looked for, except any that an order of spins or orbitals brings, so the crystal may be unstable against one.", "The values with spin–orbit coupling rest on a further run, with no atom moved and the spins started along c. All the others leave it out. In our tests on six compounds, our DFT code and VASP differed by 0.01 eV per atom on average in the coupling's effect on the formation energy.", "The hull is built from a list of measured and predicted phases of these elements, in the same method. Most of those were relaxed by a learned potential and then loosely by DFT, which in a few left the potential's cell as it was.", "The energies of the metals with a U, and of O₂, F₂ and Cl₂, each have a shift that is fitted to measured formation enthalpies.", "A label such as Cl1 counts that element's sites, in the structure's order.", "The crystal's structure is within 0.1 Å of space group R-3.", "Through its 9 Cl, Tl shares faces with 1 Ga and 1 V, edges with 6 Tl, 3 Ga and 3 V, and corners with 6 Tl. Through its 6 Cl, Ga shares faces with 2 Tl, edges with 6 Tl, and corners with 6 V. Through its 6 Cl, V shares faces with 2 Tl, edges with 6 Tl, and corners with 6 Ga.", "The formation energy is relative to hcp Tl, α-Ga, V's fitted energy and Cl₂'s fitted energy.", "Our list of phases has no other structure of this formula, so none was compared.", "Its gap is called direct or indirect in the zone of the magnetic cell, which is twice as large as the crystal's primitive cell and folds its bands.", "In our tests on five chlorides and bromides, the gap in r²SCAN with a U was up to 1.5 eV too narrow.", "r²SCAN+U+rVV10 can choose the wrong magnetic order, or give one to a crystal that really has none.", "With a U, an order of the d orbitals can distort a crystal far more than it really does."], "caution": "Some of these results are doubtful; see the notes after them.", "structure": {"cell": {"a": 6.926, "b": 6.973, "c": 6.982, "alpha": 65.05, "beta": 65.43, "gamma": 65.09}, "sites": [["Tl", "2i", 0.249, 0.2499, 0.2524], ["Ga", "1a", 0, 0, 0], ["V", "1h", 0.5, 0.5, 0.5], ["Cl", "2i", 0.1972, 0.3453, 0.6993], ["Cl", "2i", 0.2924, 0.8025, 0.6539], ["Cl", "2i", 0.3499, 0.7048, 0.1944]], "relaxed_in": "r²SCAN+U+rVV10 (U = 1 eV on V)", "before_relaxation": {"source": "a calculated one from the Alexandria database", "space_group": "R-3", "cell": {"a": 7.57, "c": 17.149}, "sites": [["Tl", "6c", 0, 0, 0.2612], ["Ga", "3a", 0, 0, 0], ["V", "3b", 0, 0, 0.5], ["Cl", "18f", 0.0464, 0.4508, 0.2475]]}}, "values": {"formation_energy_eV_per_atom": -1.214, "energy_above_hull_meV_per_atom": 128, "band_gap_eV": 1.13, "gap_is_direct": false, "least_direct_gap_eV": 1.15, "density_g_per_cm3": 4.64, "volume_Å3_per_atom": 26.54, "magnetic_order": "antiferromagnetic", "kind_of_order_is_decided_in_this_method": true, "net_moment_μB_per_formula_unit": 0.0, "formation_energy_with_spin_orbit_eV_per_atom": -1.175, "band_gap_with_spin_orbit_eV": 1.12, "dimensions_of_bonding": 3, "is_polar": false, "nearest_neighbours_Å": {"V–Cl": 2.39, "Ga–Cl": 2.85, "Tl–Cl": 3.2}, "neighbours": {"Tl": "9 Cl at 3.20 to 3.78 Å [3 more Cl at 4.31 to 4.34 Å]", "Ga": "6 Cl (2 at 2.85, 2 at 2.86 and 2 at 2.87 Å) [GaCl₆ octahedron, angles 80 to 100°]", "V": "6 Cl (4 at 2.39 and 2 at 2.40 Å) [VCl₆ octahedron]", "Cl1": "1 V at 2.39 Å, 1 Ga at 2.86 Å and 3 Tl (1 at 3.20, 1 at 3.31 and 1 at 3.78 Å)", "Cl2": "1 V at 2.40 Å, 1 Ga at 2.87 Å and 3 Tl (1 at 3.20, 1 at 3.35 and 1 at 3.68 Å)", "Cl3": "1 V at 2.39 Å, 1 Ga at 2.85 Å (V–Cl–Ga 153°) and 3 Tl (1 at 3.20, 1 at 3.36 and 1 at 3.73 Å)"}, "lowest_mixture_of_other_formulas": [{"formula": "TlGaCl3", "space_group": "P2_1/c", "share_of_atoms": 0.5, "formation_energy_eV_per_atom": -1.224, "structure_is_from": "Alexandria"}, {"formula": "TlVCl3", "space_group": "Pnma", "share_of_atoms": 0.5, "formation_energy_eV_per_atom": -1.459, "structure_is_by_analogy": true}], "energy_above_that_mixture_meV_per_atom": 128}, "notes_on_the_results": {"notes": ["The crystal's relaxation began in space group R-3 with 10 atoms in the primitive cell, and didn't keep that symmetry.", "Occupations of the d shells' natural orbitals, out of 1 for each spin, with U = 1 eV on V: V, majority 0.99 × 2, 0.30, 0.29, 0.14 and minority 0.23 × 2, 0.09, 0.07 × 2.", "The electrons with a U may settle in several states, and this is the lowest that a search found in this cell. The orbitals with a U have less symmetry than the starting structure, and the atoms were free to follow."]}, "run_times": {"relaxation_and_ground_state": ["The learned potential PET-OMat, first guess at the structure, which DFT may not use (10 atoms): 11 s on 4 vCPUs (AMD EPYC).", "Our DFT code, r²SCAN+U+rVV10 single point (10 atoms, 50 k-points, spin-polarised): 25 s on 4 vCPUs (AMD EPYC).", "Our DFT code, r²SCAN+U+rVV10 search for the lowest filling of the orbitals, 3 runs (spin-polarised, light settings): from 27 s (20 atoms, 8 k-points) to 54 s (10 atoms, 12 k-points) on 4 vCPUs (AMD EPYC), summing to 1.9 min.", "Our DFT code, r²SCAN+U+rVV10 single point, 14 runs (10 atoms): from 6 s to 21 s (both of those: 50 k-points, spin-polarised) on 4 vCPUs (AMD EPYC), summing to 2.8 min.", "Our DFT code, r²SCAN+U+rVV10 single point, 9 runs (20 atoms, spin-polarised, light settings): from 5 s (18 k-points) to 29 s (12 k-points) on 16 vCPUs, summing to 79 s.", "Our DFT code, r²SCAN+U+rVV10 relaxation, 6 runs (spin-polarised): from 18 s (10 atoms, 144 k-points, 2 steps) to 46 s (20 atoms, 72 k-points, 2 steps) on 16 vCPUs, summing to 3.2 min.", "Our DFT code, r²SCAN+U+rVV10 single point with band energies, 4 runs (20 atoms, spin-polarised): from 10 s (18 k-points, bands at 12 k-points) to 50 s (72 k-points, bands at 88 k-points) on 16 vCPUs, summing to 1.7 min.", "Our DFT code, r²SCAN+U+rVV10+SOC single point with band energies (20 atoms, 18 k-points, bands at 12 k-points): 19 s on 16 vCPUs (AMD EPYC).", "Together these used 2.1 vCPU-hours."]}}